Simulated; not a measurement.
{"formula": "CoAs2O6", "space_group": "P-31m", "property": "effective masses", "method": {"name": "r²SCAN+U without spin–orbit coupling or phonons, as the bare bands' conductivity masses, averaged over each edge's carriers at 300 K", "program": "The DFT code and BoltzTraP2 26.3.1"}, "notes": ["A carrier's mass is the harmonic mean over directions.", "The distance to the next band is the least at one k-point, among the states within 0.1 eV of the edge.", "The moments are held in their order, which a real crystal may have lost at 300 K. Another order, even of nearly the same energy, can halve or double a heavy mass.", "These masses can depend strongly on the U, and with the same U two codes differed by a quarter in one of our tests. Real carriers in such a crystal may hop as small polarons, which are left out.", "The remaining notes are on the crystal's structure and ground state.", "In our tests on oxides, the gap in r²SCAN with a U missed measured ones by 0.5 eV on average, and was about as often too wide as too narrow.", "r²SCAN+U can choose the wrong magnetic order, or give one to a crystal that really has none."], "caution": "Some of these results are doubtful; see the notes after them.", "structure": {"cell": {"a": 4.789, "c": 4.503}, "sites": [["Co", "1a", 0, 0, 0], ["As", "2d", "1/3", "2/3", 0.5], ["O", "6k", 0.3638, 0, 0.276]], "relaxed_in": "r²SCAN+U (U = 2.3 eV on Co)", "starting_structure": "a calculated one from the Materials Project"}, "values": {"electron_mass_mₑ": 0.36, "electron_masses_by_direction_mₑ": {"in the ab plane": 0.34, "along c": 0.44}, "electron_density_of_states_mass_mₑ": 0.36, "effective_density_of_conduction_states_at_300_K_per_cm3": 5.4e+18, "distance_to_the_next_conduction_band_of_its_spin_eV": 0.72, "hole_mass_mₑ": 8.4, "hole_masses_by_direction_mₑ": {"in the ab plane": 6.5, "along c": 20}, "hole_density_of_states_mass_mₑ": 15, "effective_density_of_valence_states_at_300_K_per_cm3": 1.4e+21, "distance_to_the_next_valence_band_of_its_spin_eV": 0.0}, "ground_state": {"method": "r²SCAN+U", "program": "dft", "energy_above_hull_meV_per_atom": 0, "magnetic_order": "antiferromagnetic"}, "notes_on_the_results": {"notes": ["The magnetic cell is twice as large as the crystal's primitive cell. That folds the bands, so the next band can be the same one, brought from another wavevector."], "on_the_method": {"known_error": "We have no test on magnets or on bands as narrow as its holes', whose masses depend strongly on the functional and the U, and whose real carriers often hop as small polarons."}}, "run_times": {"this_property": ["r²SCAN+U single point with band energies, 5 runs (18 atoms, 256 k-points, spin-polarised): from 8 s (bands at 50 k-points) to 21 s (bands at 320 k-points) on 16 vCPUs (AMD EPYC), summing to 75 s.", "BoltzTraP2, band interpolation and Boltzmann transport (18 atoms, 10 bands, 240 irreducible k-points): 7 s on 4 vCPUs (Intel Xeon).", "Together these used 20 vCPU-minutes."]}}